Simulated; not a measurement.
{"material": "amorphous ZrO₂", "defect": "Lu in place of Zr", "method": "These results are calculated by density functional theory, in the hybrid HSE06 unless a key names another functional. The film is modelled by 6 periodic cells, with no surface, which were chosen from 12 for a low energy and a wide gap. First the learned potential PET-MAD-S 1.6 quenched them from the melt at about 70 K/ps, with springs to keep hot anions from pairing. r²SCAN then aged each by keeping whichever of over 100 local disturbances lowered it, and r²SCAN+rVV10 relaxed it to zero stress. Plain r²SCAN then relaxed its atoms once more. Each site is a random Zr atom of a cell. The film only relaxes about the defect, and isn't melted or annealed with it, so an impurity that was there during growth may be bonded otherwise. Our plane-wave PAW DFT code relaxed each charge at fixed volume and spin, first in r²SCAN (500 eV) from distorted starts and from the neighbouring charges' structures, and then in HSE06 (450 eV) from the best of those, at Γ. Spin–orbit coupling and zero-point motion are left out. Charged cells have Kumagai and Oba's correction, and vertical levels that of Gake et al., both in our own code, with the film's dielectric constants from perturbation theory in r²SCAN, at Γ in one to three of its cells.", "known_error": "In our tests, mostly on vacancies, H and main-group guests in oxides and nitrides, a site's thermodynamic level in HSE06 moved by 0.05 eV in VASP at the same structures (root mean square), by 0.2 in a cell four times as large, and by 0.2 with 60% more starts, which moved a mean of six sites by 0.1. Most hardly moved, and a few by 1 eV or more. Those starts moved HSE06's vertical levels by 0.4 eV, and formation energies in both HSE06 and r²SCAN by 0.2, apart from two sites in Si₃N₄. Where we compared them, HSE06's gaps of such cells lay from about 1.5 eV under measured ones (SiO₂ and AlN) to about 1 over (Nb₂O₅), so whether a level near an edge is in a real film's gap isn't settled.", "check_against_measurements": "In HSE06, eleven vertical levels in amorphous oxides were 0.9 eV from measured absorption, photoemission and detrapping energies (root mean square), which misses our bar of 0.6, though an absorption also has the attraction that these leave out. The error in a change was 1.2 eV, against 2.1 for predicting none. HSE06's thermodynamic levels in two silicate glasses failed against redox potentials in melts: under 80% of pairs were in order, and changes were worse than predicting none. A melt compensates each charge and these cells don't, and the errors follow the defect's charge, by about 1 eV for each unit.", "definitions": "A level is the Fermi level at which two relaxed charges are equal in energy, whatever barrier lies between them. A vertical level keeps the atoms of its first charge, and has no attraction between electron and hole. Each method's edges are its own highest filled and lowest empty levels of the same cell with nothing added. They can be tail states, and they and the film's own traps can lie on the miscoordinated atoms that a fast quench leaves. U is the level at which a charge gains an electron less that at which it loses one. It is given only at sites where every carrier is on or beside the defect, and the spin on the Lu changes in both steps with no bond between anions made or broken, so its mean needn't be the difference of the mean levels. A carrier counts as spread if under about half of it lies in a sphere of 15 atoms' volume. So small a cell can't hold a shallow, hydrogen-like state. A state with no unpaired electron is spin-restricted. Each method has its own state of each charge, which is the lowest that it found, except that one with a spread carrier has to be 0.7 eV lower to count, and one with a carrier trapped elsewhere 0.5 eV. Charges that weren't tried can be lower, as the film itself can trap further carriers. A bond is any contact within 0.45 Å of the covalent radii's sum that no third atom bridges at over 80°. Formation energies have the Fermi level at the method's own valence edge, and exchange atoms with hcp Lu and ω-Zr. They leave out what the glass itself gained, where undoing the defect shows a gain. If the Lu held all the change, its formal valence would be the charge plus 4. An atom's spin or share is that in its Voronoi cell.", "charges_tried": ["0", "−1"], "site": "4 of 6", "place_angstrom": [7.3, 9.25, 1.59], "bonds_of_the_Zr_that_was_there_in_r2scan": "O at 1.99, O at 2.03, O at 2.10, O at 2.11, O at 2.15, O at 2.15, O at 2.85 Å", "the_host_cells_atoms_by_number_of_bonds_in_r2scan": {"O": {"2": 1, "3": 39, "4": 31, "5": 1}, "Zr": {"5": 1, "6": 10, "7": 18, "8": 6, "9": 1}}, "structure_before_relaxing_made_from_the_r2scan_host": {"lattice_angstrom": [[11.041, -0.107, 0.122], [-0.105, 10.782, 0.028], [0.122, 0.026, 10.953]], "positions_angstrom": {"O1": [5.51, 8.08, 8.32], "O2": [8.86, 9.59, 6.84], "O3": [7.61, 2.28, 3.08], "O4": [1.16, 2.98, 8.62], "O5": [11.15, 0.5, 3.02], "O6": [10.38, 8.75, 3.16], "O7": [1.52, 3.02, 2.98], "O8": [6.47, 6.99, 5.69], "O9": [3.62, 4.67, 4.07], "O10": [1.68, 5.75, 6.64], "O11": [10.13, 2.62, 3.97], "O12": [0.01, 10.02, 5.31], "O13": [8.97, 2.96, 6.81], "O14": [3.44, 6.19, 1.74], "O15": [5.95, 10.81, 1.0], "O16": [10.96, 1.45, 0.61], "O17": [1.36, 7.7, 2.43], "O18": [6.65, 10.37, 7.87], "O19": [3.98, 9.47, 10.57], "O20": [6.3, 4.5, 7.44], "O21": [0.98, 7.93, 10.6], "O22": [0.72, 5.46, 1.34], "O23": [4.55, 5.43, 10.55], "O24": [4.47, 9.23, 6.11], "O25": [5.47, 8.26, 1.84], "O26": [9.02, 11.32, 9.09], "O27": [6.74, 1.75, 6.03], "O28": [7.2, 5.17, 1.77], "O29": [3.93, 6.95, 5.13], "O30": [5.68, 6.32, 3.46], "O31": [2.52, 0.99, 10.52], "O32": [7.64, -1.32, 10.39], "O33": [5.76, 2.84, 0.75], "O34": [9.82, 8.29, 8.94], "O35": [1.56, 7.88, 5.03], "O36": [2.75, 9.08, 8.3], "O37": [1.91, 10.08, 1.52], "O38": [4.08, 3.5, 6.29], "O39": [7.22, 4.72, 9.86], "O40": [0.88, 5.55, 4.19], "O41": [8.94, 8.22, 0.98], "O42": [7.56, 8.13, 3.37], "O43": [6.88, 9.59, 5.28], "O44": [6.84, 4.45, 4.73], "O45": [9.06, 0.79, 5.12], "O46": [0.67, 7.89, 7.31], "O47": [8.34, 10.53, 2.71], "O48": [5.5, -0.41, 3.36], "O49": [9.83, 6.15, 10.54], "O50": [5.21, 0.97, 9.47], "O51": [3.99, 3.34, 8.91], "O52": [4.86, 1.91, 4.15], "O53": [9.47, 3.35, 9.7], "O54": [9.57, 6.08, 2.7], "O55": [1.84, 5.56, 9.3], "O56": [7.26, 2.23, 8.6], "O57": [9.19, 7.46, 5.36], "O58": [6.47, 7.07, 10.67], "O59": [8.13, 1.59, 0.54], "O60": [2.18, 0.72, 4.27], "O61": [10.13, 5.5, 7.65], "O62": [3.83, 1.21, 1.72], "O63": [4.37, 0.84, 7.04], "O64": [9.39, 4.86, 4.84], "O65": [3.43, 8.74, 3.34], "O66": [2.5, 3.34, 0.59], "O67": [1.54, 2.87, 5.88], "O68": [10.7, 0.94, 7.19], "O69": [9.55, 3.51, 1.63], "O70": [7.68, 6.7, 8.24], "O71": [0.52, 10.59, 9.18], "O72": [4.08, 5.98, 7.49], "Zr73": [10.72, 9.62, 7.65], "Zr74": [2.8, 7.58, 6.77], "Zr75": [3.0, 2.78, 4.47], "Zr76": [8.45, 4.33, 8.25], "Zr77": [0.15, 6.69, 9.0], "Zr78": [5.44, 2.51, 7.7], "Zr79": [7.26, 0.61, 10.04], "Zr80": [8.38, 7.53, 10.12], "Zr81": [1.66, 1.44, 1.62], "Zr82": [7.89, 3.7, 0.48], "Zr83": [10.78, 4.38, 3.03], "Zr84": [10.85, 1.71, 9.5], "Zr85": [5.32, 11.05, 5.41], "Zr86": [4.04, 9.83, 1.67], "Zr87": [5.87, 1.57, 2.38], "Zr88": [5.1, 5.24, 5.52], "Zr89": [5.41, 8.26, 4.19], "Zr90": [10.85, 6.29, 5.84], "Zr91": [1.23, 9.45, 3.61], "Zr92": [1.96, 9.71, 10.28], "Zr93": [7.88, 6.15, 3.91], "Zr94": [2.4, 4.1, 7.58], "Zr95": [9.0, 9.47, 4.52], "Zr96": [2.4, 5.25, 0.23], "Zr97": [5.48, 6.19, 1.32], "Zr98": [2.59, 6.54, 3.58], "Zr99": [8.26, 3.01, 4.91], "Zr100": [0.26, 1.38, 5.06], "Zr101": [9.49, 1.45, 2.2], "Zr102": [7.15, 8.35, 7.05], "Zr103": [4.1, 2.28, 10.67], "Zr104": [10.69, 7.28, 1.55], "Zr105": [8.44, 0.9, 7.16], "Zr106": [4.62, 9.93, 8.41], "Zr107": [5.67, 6.0, 8.92], "Lu108": [7.3, 9.25, 1.59]}}, "gap_in_hse06_ev": 4.98, "gap_in_r2scan_ev": 3.82, "levels": [{"charges": "0/−1", "above_valence_edge_in_hse06_ev": 0.73, "below_conduction_edge_in_hse06_ev": 4.25, "above_valence_edge_in_r2scan_ev": 0.08, "notes_on_hse06": ["Here the spin changes on the atoms beside the Lu, and hardly on the Lu itself."]}], "vertical_levels": [{"from_charge": "0", "to_charge": "−1", "above_valence_edge_in_hse06_ev": 2.41, "below_conduction_edge_in_hse06_ev": 2.56}], "states_in_hse06": [{"charge": "0", "unpaired_electrons": 1, "carriers": "on or beside the defect", "lowest_of_the_charges_tried_at_fermi_levels": "below 0.73 eV", "formation_energy_in_r2scan_ev": 2.42, "bonds_of_the_added_Lu": "O at 2.11, O at 2.11, O at 2.17, O at 2.20, O at 2.22, O at 2.39, O at 2.64 Å", "atoms_with_most_spin": [{"atom": "O32", "spin": 0.82, "from_the_added_atom_angstrom": 2.4, "bonds": "Zr at 2.14, Zr at 2.35, Lu at 2.39 Å"}], "other_minima": [{"uncorrected_energy_over_this_in_hse06_ev": -0.35, "unpaired_electrons": 1, "carriers": "some trapped elsewhere in the film"}], "unpaired_electrons_tried_in_either_method": [1], "starts": {"HSE06": 3, "r²SCAN": 10}, "largest_force_ev_per_angstrom": 0.033, "relaxed_positions_of_atoms_that_moved_over_0.15_angstrom": {"O1": [5.45, 8.19, 8.4], "O18": [6.55, 10.5, 7.74], "O23": [4.63, 5.57, 10.53], "O28": [7.1, 5.07, 1.67], "O32": [7.7, -1.32, 10.05], "O33": [5.83, 2.7, 0.57], "O39": [7.48, 5.03, 9.89], "O41": [9.1, 8.23, 0.77], "O49": [10.01, 6.05, 10.54], "O58": [6.59, 7.31, 10.82], "O70": [7.61, 6.88, 8.19], "Zr79": [7.17, 0.75, 10.06], "Zr80": [8.48, 7.29, 10.09], "Zr93": [7.96, 6.22, 4.05], "Zr102": [7.02, 8.49, 7.06], "Zr106": [4.53, 10.01, 8.32]}}, {"charge": "−1", "unpaired_electrons": 0, "lowest_of_the_charges_tried_at_fermi_levels": "above 0.73 eV", "formation_energy_in_r2scan_ev": 2.5, "correction_included_in_hse06_ev": 0.01, "bonds_of_the_added_Lu": "O at 2.09, O at 2.12, O at 2.18, O at 2.19, O at 2.22, O at 2.25, O at 2.88 Å", "unpaired_electrons_tried_in_either_method": [0], "starts": {"HSE06": 2, "r²SCAN": 8}, "largest_force_ev_per_angstrom": 0.029, "relaxed_positions_of_atoms_that_moved_over_0.15_angstrom": {"O41": [9.08, 8.29, 0.89]}}]}